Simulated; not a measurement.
{"formula": "LaCuMg2S4", "space_group": "Cmcm", "property": "band gap", "method": {"name": "HSE06, without phonons or spin–orbit coupling, but for the values that name the coupling", "program": "dft", "known_error": "In our tests on 80 compounds of Cu or Ag, HSE06 missed the measured gap by 0.35 eV on average, and was usually too narrow."}, "notes": ["Coordinates of k are in the reciprocal axes of the conventional cell."], "structure": {"cell": {"a": 3.839, "b": 12.507, "c": 12.87}, "sites": [["La", "4c", 0, 0.1184, 0.25], ["Cu", "4c", 0, 0.8491, 0.25], ["Mg", "8f", 0, 0.3733, 0.0553], ["S", "4a", 0, 0, 0], ["S", "4c", 0, 0.4464, 0.25], ["S", "8f", 0, 0.2711, 0.6143]], "relaxed_in": "r²SCAN", "starting_structure": "a calculated one from the Alexandria database"}, "values": {"band_gap_eV": 2.03, "gap_type": "indirect", "valence_top_at": "Γ", "conduction_bottom_at": "zone-boundary point k = (0, 1, 0)", "least_direct_gap_eV": 2.47, "least_direct_gap_at": "zone-boundary point k = (0, 1, 0)", "band_gap_with_spin_orbit_eV": 2.03}, "ground_state": {"method": "r²SCAN", "program": "dft", "energy_above_hull_meV_per_atom": 42, "band_gap_eV": 1.47, "magnetic_order": "none"}, "notes_on_the_results": {"notes": ["Spin–orbit coupling doesn't change the gap in r²SCAN on this structure, and so is taken not to change HSE06's."]}, "run_times": {"this_property": ["HSE06 single point (16 atoms, 96 k-points): 2.1 min on 32 vCPUs (AMD EPYC).", "r²SCAN+SOC single point with band energies (16 atoms, 40 k-points, with a search for the band edges): 5.9 min on 16 vCPUs (Intel Xeon).", "Together these used 2.7 vCPU-hours.", "Of these, the runs added for a study of the band edges with spin–orbit coupling used 94 vCPU-minutes."]}}